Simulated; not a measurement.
{"formula": "K3Mg2PaSe6", "space_group": "C2/m", "property": "relaxed structure and formation energy", "method": {"name": "r²SCAN+rVV10", "program": "dft", "known_error": "On compounds of Pa to Cm in our tests, with or without rVV10, it missed over 50 measured formation enthalpies by 0.07 to 0.08 eV per atom and 147 volumes by 2.2% on average. Its competing phases and elements may have used any of our builds. Put on one zero, their energies agreed within 0.13 meV per atom in nine of ten, but about one magnetic run in fifty ended in another state."}, "notes": ["A learned potential took the relaxation's first steps, and DFT finished it. No distortion of lower symmetry was looked for, except any that an order of spins or orbitals brings, so the crystal may be unstable against one.", "The values with spin–orbit coupling rest on a further run, with no atom moved. All the others leave it out. With Pa to Cm we haven't tested the coupling's effect on the formation energy against measurement, and it can differ much between functionals and between programs.", "The hull is built from a list of measured and predicted phases of these elements, in the same method. Most of those were relaxed by a learned potential and then loosely by DFT, which in a few left the potential's cell as it was.", "In our tests the cohesive energies of Th to Cm missed by up to 1 eV per atom.", "A label such as K1 counts that element's sites, in the structure's order.", "The formation energy is relative to bcc K, hcp Mg, tetragonal Pa and trigonal Se.", "Our list of phases has no other structure of this formula, so none was compared.", "Few compounds of Pa have been made, so a missing competing phase is likelier than usual.", "Protactinium has no stable isotope, so this crystal is radioactive.", "The gap in r²SCAN+rVV10 is typically 20 to 30% too narrow, by our tests.", "With spin–orbit coupling a gap in r²SCAN+rVV10 is usually too narrow, so it needn't be nearer the real one than the gap without."], "values": {"formation_energy_eV_per_atom": -1.568, "energy_above_hull_meV_per_atom": 0, "cohesive_energy_eV_per_atom": 4.02, "band_gap_eV": 1.89, "gap_is_direct": false, "least_direct_gap_eV": 1.9, "density_g_per_cm3": 4.49, "volume_Å3_per_atom": 26.83, "magnetic_order": "none", "formation_energy_with_spin_orbit_eV_per_atom": -1.575, "band_gap_with_spin_orbit_eV": 1.75, "least_direct_gap_with_spin_orbit_eV": 1.75, "dimensions_of_bonding": 3, "is_polar": false, "nearest_neighbours_Å": {"Mg–Se": 2.79, "Pa–Se": 2.79, "K–Se": 3.24}, "neighbours": {"K1": "6 Se at 3.25 Å [KSe₆ octahedron, angles 77 to 103°]", "K2": "6 Se (2 at 3.24, 2 at 3.25 and 2 at 3.26 Å) [KSe₆ octahedron, angles 77 to 104°]", "Mg": "6 Se at 2.79 Å [MgSe₆ octahedron, angles 87 to 93°]", "Pa": "6 Se at 2.79 Å [PaSe₆ octahedron, angles 87 to 93°]", "Se1": "1 Pa at 2.79 Å, 2 Mg at 2.79 Å and 3 K (1 at 3.25 and 2 at 3.26 Å)", "Se2": "2 Mg at 2.79 Å, 1 Pa at 2.79 Å and 3 K (1 at 3.24 and 2 at 3.25 Å)"}, "lowest_mixture_of_other_formulas": [{"formula": "K3PaSe4", "space_group": "P2/c", "share_of_atoms": 0.667, "formation_energy_eV_per_atom": -1.612, "structure_is_by_analogy": true}, {"formula": "MgSe", "space_group": "Fm-3m", "share_of_atoms": 0.333, "formation_energy_eV_per_atom": -1.473, "structure_is_from": "the Materials Project"}], "energy_above_that_mixture_meV_per_atom": -2}, "structure": {"cell": {"a": 7.012, "b": 12.148, "c": 7.912, "beta": 107.15}, "sites": [["K", "2a", 0, 0, 0], ["K", "4g", 0, 0.3317, 0], ["Mg", "4h", 0, 0.1665, 0.5], ["Pa", "2d", 0, 0.5, 0.5], ["Se", "4i", 0.2341, 0, 0.7014], ["Se", "8j", 0.2336, 0.3334, 0.7008]], "relaxed_in": "r²SCAN+rVV10", "before_relaxation": {"source": "a calculated one from the Alexandria database", "space_group": "C2/m", "cell": {"a": 7.089, "b": 12.282, "c": 8.036, "beta": 107.1}, "sites": [["K", "2a", 0, 0, 0], ["K", "4g", 0, 0.3319, 0], ["Mg", "4h", 0, 0.1664, 0.5], ["Pa", "2d", 0, 0.5, 0.5], ["Se", "4i", 0.2345, 0, 0.6991], ["Se", "8j", 0.2323, 0.334, 0.6988]]}}, "notes_on_the_results": {"notes": ["Through its 6 Se, Mg shares edges with 3 Mg and 3 Pa. Through its 6 Se, Pa shares edges with 6 Mg. That count leaves out K.", "The relaxed crystal is itself among the listed phases, one from Alexandria.", "No moments survive from a start with parallel spins.", "The band gap is indirect, from a point near k = (0.66, 0, −0.08) to the zone-boundary point k = (0, 1, 0.5). The least direct gap lies at a point near k = (0.66, 0, −0.08). Here k is in the reciprocal axes of the conventional cell."]}, "run_times": {"relaxation_and_ground_state": ["The learned potential PET-MAD, first guess at the structure, which DFT may not use (12 atoms): 10 s on 4 vCPUs (AMD EPYC).", "r²SCAN+rVV10 single point, 2 runs (12 atoms): 24 s (3×3×3 k-mesh) and 31 s (30 k-points, spin-polarised) on 4 vCPUs (Intel Xeon).", "r²SCAN+rVV10 single point (12 atoms, 120 k-points): 7 s on 16 vCPUs (Intel Xeon).", "r²SCAN+rVV10 relaxation (12 atoms, 30 k-points, 5 steps): 6 s on 16 vCPUs (AMD EPYC).", "r²SCAN+rVV10 single point with band energies, 2 runs (12 atoms, 30 k-points): 12 s (bands at 35 k-points) and 18 s (bands at 78 k-points) on 16 vCPUs (Intel Xeon).", "r²SCAN+rVV10+SOC single point with band energies, 2 runs (12 atoms, 3×3×3 k-mesh): 12 s (with a search for the band edges over many further k-points) and 14 s (bands at 13 k-points) on 16 vCPUs (Intel Xeon).", "Together these used 23 vCPU-minutes."]}}